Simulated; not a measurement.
{"formula": "YB12", "space_group": "Fm-3m", "property": "surface energy and work function", "of": {"face": "(1 1 1)", "terminations": ["6 B, with 3 B at 1.46 Å beneath it as cut", "3 B, with Y at 0.70 Å beneath it as cut"]}, "method": {"name": "r²SCAN on a slab", "program": "dft", "known_error": "In our r²SCAN tests, work functions were 0.2 eV too low on average and up to 0.7 (37 faces of 16 crystals), and five elements' mean surface energies within 21% of measurement; compounds' are untested."}, "notes": ["The surface stress is rough: in our test on one face of a metal, it went from 0.8 to 1.9 N/m with the mesh and the thickness.", "The cut breaks 24.7 B–B (1.79 Å) and 24.7 Y–B (2.78 Å) bonds per nm², for the two new faces together.", "The slab's two sides differ, so its energy and stress are their means, and any pair of numbers is in the order of the terminations.", "The slab is bare and stoichiometric. A learned potential (PET-OMat) chose its cut and starting positions, from which r²SCAN relaxed it, with its middle held. A reconstruction may have been missed, and no other thickness was tried."], "structure": {"cell": {"a": 7.49}, "sites": [["Y", "4a", 0, 0, 0], ["B", "48i", 0.5, 0.1689, 0.1689]], "relaxed_in": "r²SCAN", "starting_structure": "a measured one from the Crystallography Open Database", "slab": {"atoms": 39, "thickness_A": 13.0, "surface_cell": {"a": 5.3, "b": 5.3, "gamma": 120.0}}}, "values": {"mean_surface_energy_J_per_m2": 3.05, "work_function_eV": [6.19, 4.64], "mean_tensile_surface_stress_averaged_over_directions_N_per_m": 0.8, "outer_atoms_move_out_from_slab_middle_A": [{"B": 0.02}, {"B": -0.2}]}, "measured": ["Measured on YB12 (Fm-3m): work function 4.6 eV.", "Measured on YB12 (Fm-3m): work function 4.59 eV (298 K)."], "ground_state": {"method": "r²SCAN", "program": "dft", "energy_above_hull_meV_per_atom": 0, "magnetic_order": "none"}, "run_times": {"this_property": ["The learned potential PET-OMat, first guess at the structure, which DFT may not use (13 atoms): 8 s on 4 vCPUs (AMD EPYC).", "The learned potential PET-OMat, screening and relaxations of candidate slabs, 3 runs (at most 112 atoms): from 93 s (1 face) to 4.3 min (7 faces) on 16 vCPUs (AMD EPYC), summing to 7.8 min.", "r²SCAN relaxation in a fixed cell, 4 runs (cell with vacuum): from 56 s (39 atoms, 49 k-points, 6 steps) to 6.0 min (104 atoms, 21 k-points, 8 steps) on 16 vCPUs (AMD EPYC), summing to 14 min.", "r²SCAN single point, 6 runs: from 18 s (39 atoms, 121 k-points, cell with vacuum) to 89 s (78 atoms, 64 k-points, cell with vacuum) on 16 vCPUs (AMD EPYC), summing to 4.6 min.", "r²SCAN single point, 2 runs (13 atoms): 28 s (1,815 k-points) and 59 s (2,200 k-points) on 4 vCPUs (AMD EPYC).", "Together these used 7.2 vCPU-hours.", "These runs were for 4 cuts of its faces together."]}}